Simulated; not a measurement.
{"formula": "Li2In2GeSe6", "space_group": "Cc", "property": "piezoelectric response", "method": {"name": "r²SCAN+rVV10, from the Berry phases and stresses of strained cells, the Born charges and the vibrations at Γ, at 0 K, with the response to a field in r²SCAN", "program": "dft", "known_error": "In our tests of r²SCAN on three crystals like wurtzite, d₃₃ was 2 to 20% from the measured one, and a soft crystal's coefficients, or those whose electrons' and atoms' parts largely cancel, can be much further off."}, "notes": ["The coefficients are the independent ones of one domain, in Voigt's notation, with x along a and y in the plane of a and b. e is for a held strain, and d for a free crystal. Both change sign in the inverted crystal.", "The remaining notes are on the crystal's structure and ground state.", "The gap in r²SCAN+rVV10 is typically 20 to 30% too narrow, by our tests."], "values": {"largest_longitudinal_e_C_per_m2": 0.28, "largest_longitudinal_d_pC_per_N": 8.7, "largest_shear_d_pC_per_N": 14.1, "size_of_hydrostatic_d_pC_per_N": 2.8, "largest_longitudinal_g_mV_m_per_N": 93.7, "largest_thickness_coupling_k2_percent": 1.8, "largest_shear_thickness_coupling_k2_percent": 3.0, "largest_clamped_film_e31f_C_per_m2": 0.26, "largest_harvesting_figure_GPa": 0.77, "e_C_per_m2": {"e11": 0.24, "e12": -0.04, "e13": 0.02, "e15": 0.11, "e24": 0.15, "e26": -0.16, "e31": 0.05, "e32": 0.07, "e33": -0.22, "e35": -0.02}, "d_pC_per_N": {"d11": 7.5, "d12": -4.9, "d13": 0.1, "d15": 7.2, "d24": 9.7, "d26": -8.4, "d31": 1.1, "d32": 2.8, "d33": -4.8, "d35": -1.4}, "elastic_constants_GPa": {"C11": 49.7, "C12": 21.5, "C13": 14.6, "C22": 38.7, "C23": 14.4, "C33": 59.1, "C44": 14.2, "C55": 17.6, "C66": 17.2, "C15": -3.9, "C25": -1.9, "C35": -2.9, "C46": -1.5}}, "structure": {"cell": {"a": 12.762, "b": 7.449, "c": 12.694, "beta": 110.04}, "sites": [["Li", "4a", 0, 0.1005, 0], ["Li", "4a", 0.211, 0.2947, 0.6676], ["In", "4a", 0.0234, 0.4068, 0.3142], ["In", "4a", 0.3458, 0.0702, 0.0102], ["Ge", "4a", 0.275, 0.2336, 0.2517], ["Se", "4a", 0.0182, 0.2549, 0.4971], ["Se", "4a", 0.1965, 0.2623, 0.0577], ["Se", "4a", 0.2031, 0.9775, 0.3061], ["Se", "4a", 0.2299, 0.4859, 0.3371], ["Se", "4a", 0.3972, 0.2301, 0.6235], ["Se", "4a", 0.4684, 0.2491, 0.3031]], "relaxed_in": "r²SCAN+rVV10", "starting_structure": "a measured one from the Crystallography Open Database"}, "ground_state": {"method": "r²SCAN+rVV10", "program": "dft", "energy_above_hull_meV_per_atom": 5, "magnetic_order": "none"}, "notes_on_the_results": {"notes": ["The longitudinal e is largest in size along (x, y, z) = (0.97, 0.00, 0.25), at +0.28 C/m². Of that, −0.24 comes from the electrons with the atoms held, and +0.52 from the atoms' shifts.", "A plate's most nearly longitudinal thickness vibration has a coupling k² of up to 1.8%, with the plate's normal along (x, y, z) = (0.95, 0.00, 0.31). Along it, the static permittivity with the cell held is 10.1, and the stiffness against stretching is 45 GPa. A shear thickness vibration's k² is up to 3.0%, with the normal along b. Its motion is along (x, y, z) = (0.91, 0.00, −0.42), with an e of 0.21 C/m² in size and a stiffness at zero field of 17.9 GPa. The static permittivity along that normal is 8.9.", "In a film that its substrate holds in the plane, the transverse coefficient e₃₁,f, which is the charge on its faces for a stretch in the plane, is up to 0.26 C/m² in size, with the film's normal along (x, y, z) = (−0.50, 0.85, 0.16). With that normal, e₃₁,f is −0.26 C/m² for a stretch along (x, y, z) = (0.81, 0.53, −0.27), against −0.15 for one across that. Of the −0.26, +0.20 comes from the electrons with the atoms held, and −0.46 from the atoms' shifts. The harvesting figure e₃₁,f²/ε is up to 0.77 GPa, with the normal along (x, y, z) = (−0.50, 0.86, 0.15), where e₃₁,f is 0.25 C/m² in size and the film's relative permittivity is 9.5.", "In size, the largest longitudinal d is 8.7 pC/N, along (x, y, z) = (0.97, 0.00, 0.25). The largest voltage coefficient g of a plate with electrodes on its faces, which is d over the free crystal's permittivity, both along its normal, is 93.7 mV m/N, along (x, y, z) = (0.96, 0.00, 0.27). The largest shear coefficient of any cut is 14.1 pC/N in size, with the field along (x, y, z) = (0.86, 0.51, −0.08), and the shear in a plane that contains the field. The hydrostatic coefficient, which is the polarisation that an equal pressure on all sides gives, is 2.8 pC/N in size."]}, "run_times": {"this_property": ["r²SCAN+rVV10 finite-difference Γ-point phonons with their ground state (22 atoms, 30 k-points): 14 min on 16 vCPUs (Intel Xeon).", "r²SCAN DFPT permittivity and Born charges with their ground state (22 atoms, 30 k-points, 75-point k-mesh for the density and further k-points of its own for the field's response): 4.3 min on 16 vCPUs (Intel Xeon).", "r²SCAN+rVV10 single point with Berry-phase polarisation, 9 runs (22 atoms, 5×5×5 k-mesh): 43 s to 1.7 min each on 16 vCPUs (Intel Xeon), summing to 11 min.", "Together these used 7.8 vCPU-hours."]}}